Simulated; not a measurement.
{"material": "Pnma Ru₂Si(010) on I4₁md NbP(103)", "family": "joints between two conductors", "design": {"substrate": "NbP", "film": "Ru2Si", "fit": 1}, "method": "One abrupt interface between two stoichiometric slabs in vacuum, at 0 K, with the film strained to the substrate. Indices are on the axes of each space group's standard setting. Each crystal was relaxed beforehand in r²SCAN+rVV10 in VASP. The learned potential PET-MAD ranked its faces and endings, and with D3 chose the arrangement, and but for magnetic metals and some other magnets set the film's thinning and inner displacements and each slab's far face, which DFT holds as they are. r²SCAN+rVV10 in our DFT code (PAW, 480 eV, dipole correction) relaxed up to 6 Å on each side of the interface, and the same atoms of each slab alone, for up to three pairs of endings. The values are those of the pair with the highest work of separation less the cost of its two cuts, which is the potential's less what the bare slabs gain in DFT.", "check_against_measurements": {"summary": "The works were compared with published values for 30 pairs. The 6 pairs of solid elements, whose values rest on estimated surface energies, were 0.27 J/m² off (root mean square), but the 24 of a metal on a carbide, nitride or boride, mostly measured as liquid drops and then raised by 28% (the median by which the solid metals' calculated surface energies exceed their liquids' measured surface tensions), were 1.3 J/m² too high on average, and their differences hardly beat predicting none (1.15 against 1.26 J/m²). The work functions of 41 faces, nearly all of elements, were 0.31 eV off, and 0.11 eV too low on average. Works between other compounds, and the distance, are unchecked. About a fifth of the library was added after this comparison: most of its magnets, ordered alloys and semimetals, every crystal of over 24 atoms, and those with Pr, Nd or a noble gas.", "properties": {"work of separation": {"bar": "missed, with an error in a change of 1.18 J/m², against a bar of 0.45 and 1.44 for predicting no change", "least_change_taken_as_resolved": "1.45 J/m²"}, "contact potential": {"bar": "missed, with an error in a change of 0.41 eV, against a bar of 0.30 and 0.82 for predicting no change", "least_change_taken_as_resolved": "0.45 eV"}}}, "warnings": ["Nothing tests how far the two crystals would react in time, or whether this interface could be grown. Other faces, endings or oxygen contents can give very different values."], "substrate": {"formula": "NbP", "space_group": "I4_1md", "lattice_lengths_A": [3.334, 3.334, 11.399], "face": "(103)", "cells_in_the_ending": 1, "outer_planes_before_relaxing": "P, NbP at 0.6 Å, Nb at 1.3 Å, P at 2.5 Å", "on_the_relaxed_bare_face": "each element's outermost atom lies at a depth of 0.0 Å for P and 0.7 Å for Nb", "bare_work_function_eV": 5.0}, "film": {"formula": "Ru2Si", "space_group": "Pnma", "lattice_lengths_A": [5.26, 4.004, 7.383], "face": "(010)", "cells_in_the_ending": 1, "outer_planes_before_relaxing": "Ru₄Si₂, Ru₄Si₂ at 2.0 Å", "on_the_relaxed_bare_face": "each element's outermost atom lies at a depth of 0.0 Å for Si and 0.0 Å for Ru", "note": "The lattice lengths are the unstrained crystal's, and the bare levels the strained film's.", "bare_work_function_eV": 4.89}, "fit": "2 cells of Ru₂Si(010) on 3 of NbP(103), with [101] along [3-3-1], in 75.8 Å² and 132 atoms; the film is strained by +2.7% and −4.9% in the plane and +1.2% along its normal", "values": {"work_of_separation_J_per_m2": 3.44, "shortest_distance_across_A": 2.28, "contact_potential_eV": -0.12}, "standard_errors": {}, "definitions": {"work_of_separation_J_per_m2": "The energy to part the interface into two relaxed slabs, with the film still strained.", "shortest_distance_across_A": "The shortest distance between an atom of the substrate and one of the film.", "contact_potential_eV": "The film's work function less the substrate's, on the bare faces that join."}, "search": ["the learned potential PET-MAD, with D3's dispersion, relaxed 32 placings, and has a work of separation of 3.73 J/m² for this one", "NbP ends, before relaxing and in one cell of its face, in P, NbP at 0.6 Å, Nb at 1.3 Å, P at 2.5 Å", "Ru₂Si ends, before relaxing and in one cell of its face, in Ru₄Si₂, Ru₄Si₂ at 2.0 Å"], "other_endings": [], "bonding": "shortest distance across 2.28 Å (Ru–P, the film's atom first); contacts within 1.17 times their covalent radii and 0.7 Å of both atoms' shortest: Ru–P 15.8 per nm² at 2.28–2.83 Å, Si–P 1.3 per nm² at 2.53 Å, Si–Nb 4.0 per nm² at 2.58–2.99 Å, Ru–Nb 4.0 per nm² at 2.63–2.96 Å", "structure": {"cell_A": [[-5.001, -7.583, 0.0], [5.001, -7.583, 0.0], [0.0, 0.0, 35.84]], "symbols": "Nb Nb P P Nb Nb P P Nb Nb P P Nb Nb P P Nb Nb P P Nb Nb P P Nb Nb P P Nb Nb P P Nb Nb P P Nb Nb P P Nb Nb P P Nb Nb P P Nb Nb P P Nb Nb P P Nb Nb P P Ru Ru Ru Ru Si Si Ru Ru Ru Ru Si Si Ru Ru Ru Ru Si Si Ru Ru Ru Ru Si Si Ru Ru Ru Ru Si Si Ru Ru Ru Ru Si Si Ru Ru Ru Ru Si Si Ru Ru Ru Ru Si Si Ru Ru Ru Ru Si Si Ru Ru Ru Ru Si Si Ru Ru Ru Ru Si Si Ru Ru Ru Ru Si Si", "substrate_atoms": 60, "positions_from_the_learned_potential_A": [[0.0, -5.37, 6.65], [0.0, -2.04, 7.05], [-1.67, -7.25, 6.56], [-1.67, -3.77, 7.42], [0.0, -7.45, 8.65], [0.0, -4.24, 9.35], [-0.0, -1.67, 9.42], [-1.67, -6.06, 10.0], [3.33, -9.67, 11.25], [-0.0, -6.43, 11.88], [0.0, -3.89, 11.88], [0.0, -0.65, 12.52], [-1.67, -4.28, 13.77], [3.34, -8.65, 14.4], [-0.05, -6.11, 14.37], [0.01, -2.85, 15.0], [-1.65, -6.46, 16.32], [-1.6, -3.3, 16.94], [3.38, -8.29, 16.88], [0.19, -5.06, 17.42], [3.34, -5.37, 6.65], [-1.67, -9.62, 7.05], [1.67, -7.25, 6.56], [1.67, -3.77, 7.42], [3.34, -7.45, 8.65], [-1.67, -11.82, 9.35], [-1.67, -9.26, 9.42], [1.67, -6.06, 10.0], [-3.33, -9.67, 11.25], [3.33, -6.43, 11.88], [-1.67, -11.48, 11.88], [-1.68, -8.23, 12.5], [1.66, -4.3, 13.74], [-3.34, -8.59, 14.42], [3.36, -6.11, 14.36], [-1.68, -10.4, 14.9], [1.63, -6.59, 16.14], [1.73, -3.14, 16.78], [-3.27, -8.25, 17.04], [3.18, -5.13, 17.32], [-3.33, -5.37, 6.65], [1.67, -9.62, 7.05], [0.0, -14.83, 6.56], [0.0, -11.35, 7.42], [-3.33, -7.45, 8.65], [1.67, -11.82, 9.35], [1.67, -9.26, 9.42], [-0.0, -13.64, 10.0], [-0.0, -9.67, 11.25], [-3.33, -6.43, 11.88], [1.67, -11.48, 11.88], [1.68, -8.23, 12.5], [0.01, -11.88, 13.75], [-0.0, -8.65, 14.34], [-3.31, -6.08, 14.42], [1.67, -10.46, 15.05], [0.03, -14.04, 16.27], [-0.11, -10.9, 16.78], [-0.01, -8.35, 16.79], [1.59, -12.53, 17.72], [-0.78, -9.9, 29.21], [1.72, -9.41, 29.21], [0.08, -7.06, 29.28], [2.58, -4.68, 29.28], [0.12, -4.58, 29.27], [2.63, -7.15, 29.27], [-0.88, -13.19, 27.19], [1.62, -6.12, 27.19], [3.36, -8.28, 27.29], [0.86, -11.03, 27.3], [-1.76, -3.32, 27.29], [0.74, -8.41, 27.29], [-0.7, -9.94, 25.26], [1.8, -9.37, 25.27], [0.04, -7.28, 25.23], [2.54, -4.45, 25.23], [0.17, -4.71, 25.23], [2.67, -7.02, 25.23], [-0.92, -13.19, 23.23], [1.59, -6.16, 23.21], [3.37, -8.24, 23.25], [0.83, -11.04, 23.25], [-1.8, -3.26, 23.21], [0.7, -8.5, 23.26], [-0.7, -9.88, 21.21], [1.79, -9.33, 21.33], [0.06, -7.22, 21.2], [2.56, -4.5, 21.19], [0.15, -4.75, 21.27], [2.7, -7.02, 21.16], [-0.63, -13.16, 19.19], [1.69, -6.06, 19.1], [3.22, -8.43, 19.15], [0.95, -10.68, 19.16], [-1.71, -3.3, 19.49], [0.82, -8.24, 19.22], [-0.78, -2.32, 29.21], [-3.28, -9.41, 29.21], [0.08, -14.64, 29.28], [-2.42, -4.68, 29.28], [0.12, -12.17, 29.27], [-2.38, -7.15, 29.27], [-0.88, -5.61, 27.19], [-3.38, -6.12, 27.19], [-1.64, -8.28, 27.29], [0.86, -3.45, 27.3], [-1.76, -10.9, 27.29], [-4.27, -8.41, 27.29], [-0.7, -2.36, 25.26], [-3.21, -9.37, 25.27], [0.04, -14.87, 25.23], [-2.46, -4.45, 25.23], [0.17, -12.29, 25.23], [-2.34, -7.02, 25.23], [-0.92, -5.59, 23.25], [-3.43, -6.17, 23.25], [-1.68, -8.28, 23.2], [0.88, -3.45, 23.2], [-1.74, -10.82, 23.21], [-4.24, -8.53, 23.18], [-0.69, -2.31, 21.31], [-3.17, -9.34, 21.04], [0.05, -14.83, 21.16], [-2.57, -4.58, 21.2], [0.09, -12.15, 21.24], [-2.3, -7.05, 21.2], [-1.02, -5.74, 19.2], [-3.34, -6.84, 19.01], [-1.37, -8.75, 18.59], [0.71, -3.58, 19.24], [-1.77, -10.97, 19.25], [0.48, -1.27, 19.14]], "relaxed_positions_A": [[0.0, -5.37, 6.65], [0.0, -2.04, 7.05], [-1.67, -7.25, 6.56], [-1.67, -3.77, 7.42], [0.0, -7.45, 8.65], [0.0, -4.24, 9.35], [-0.0, -1.67, 9.42], [-1.67, -6.06, 10.0], [3.33, -9.67, 11.25], [0.0, -6.43, 11.88], [0.0, -3.89, 11.88], [0.01, -0.65, 12.52], [-1.67, -4.28, 13.78], [3.34, -8.63, 14.41], [-0.04, -6.11, 14.39], [0.01, -2.84, 15.01], [-1.65, -6.46, 16.36], [-1.61, -3.28, 16.97], [3.4, -8.28, 16.87], [0.16, -5.03, 17.46], [3.34, -5.37, 6.65], [-1.67, -9.62, 7.05], [1.67, -7.25, 6.56], [1.67, -3.77, 7.42], [3.34, -7.45, 8.65], [-1.67, -11.82, 9.35], [-1.67, -9.26, 9.42], [1.67, -6.06, 10.0], [-3.33, -9.67, 11.25], [3.33, -6.43, 11.88], [-1.67, -11.48, 11.88], [-1.68, -8.23, 12.51], [1.66, -4.3, 13.75], [-3.34, -8.59, 14.42], [3.35, -6.11, 14.37], [-1.7, -10.4, 14.91], [1.65, -6.55, 16.18], [1.73, -3.16, 16.81], [-3.29, -8.26, 17.06], [3.21, -5.1, 17.36], [-3.33, -5.37, 6.65], [1.67, -9.62, 7.05], [0.0, -14.83, 6.56], [0.0, -11.35, 7.42], [-3.33, -7.45, 8.65], [1.67, -11.82, 9.35], [1.67, -9.26, 9.42], [-0.0, -13.64, 10.0], [0.0, -9.67, 11.25], [-3.33, -6.43, 11.88], [1.67, -11.48, 11.88], [1.67, -8.23, 12.5], [0.01, -11.87, 13.76], [-0.01, -8.63, 14.36], [-3.31, -6.08, 14.44], [1.67, -10.45, 15.05], [0.02, -14.01, 16.28], [-0.12, -10.86, 16.8], [0.02, -8.31, 16.81], [1.58, -12.47, 17.65], [-0.77, -9.9, 29.27], [1.73, -9.41, 29.27], [0.09, -7.06, 29.34], [2.59, -4.68, 29.34], [0.13, -4.58, 29.33], [2.63, -7.15, 29.33], [-0.87, -13.19, 27.25], [1.62, -6.12, 27.25], [3.37, -8.28, 27.35], [0.87, -11.03, 27.36], [-1.76, -3.32, 27.35], [0.74, -8.41, 27.35], [-0.7, -9.94, 25.32], [1.8, -9.37, 25.33], [0.04, -7.28, 25.29], [2.55, -4.45, 25.29], [0.17, -4.71, 25.29], [2.67, -7.02, 25.29], [-0.87, -13.2, 23.29], [1.63, -6.16, 23.27], [3.37, -8.24, 23.29], [0.84, -11.02, 23.29], [-1.77, -3.27, 23.28], [0.74, -8.49, 23.32], [-0.71, -9.89, 21.25], [1.79, -9.31, 21.36], [0.07, -7.18, 21.27], [2.55, -4.53, 21.25], [0.11, -4.69, 21.36], [2.73, -7.03, 21.16], [-0.64, -13.21, 19.26], [1.7, -6.08, 19.11], [3.23, -8.51, 19.13], [0.92, -10.72, 19.22], [-1.74, -3.34, 19.54], [0.82, -8.26, 19.29], [-0.77, -2.32, 29.27], [-3.27, -9.41, 29.27], [0.09, -14.64, 29.34], [-2.41, -4.68, 29.34], [0.13, -12.17, 29.33], [-2.37, -7.15, 29.33], [-0.87, -5.61, 27.25], [-3.38, -6.12, 27.25], [-1.63, -8.28, 27.35], [0.87, -3.45, 27.36], [-1.76, -10.9, 27.35], [-4.26, -8.41, 27.35], [-0.7, -2.36, 25.32], [-3.2, -9.37, 25.33], [0.04, -14.87, 25.29], [-2.46, -4.45, 25.29], [0.17, -12.29, 25.29], [-2.33, -7.02, 25.29], [-0.88, -5.61, 23.33], [-3.39, -6.17, 23.31], [-1.66, -8.28, 23.26], [0.89, -3.43, 23.27], [-1.71, -10.85, 23.27], [-4.22, -8.52, 23.25], [-0.71, -2.3, 21.36], [-3.17, -9.38, 21.13], [0.11, -14.83, 21.21], [-2.54, -4.62, 21.27], [0.09, -12.15, 21.28], [-2.31, -7.09, 21.21], [-0.99, -5.77, 19.28], [-3.33, -6.79, 18.96], [-1.36, -8.78, 18.61], [0.72, -3.59, 19.31], [-1.77, -10.99, 19.3], [0.53, -1.25, 19.23]], "largest_force_eV_per_A": 0.048}, "run_times": ["structure search with the learned potential PET-MAD and D3 (132 atoms): 226 s on 16 vCPUs (AMD EPYC).", "r²SCAN+rVV10 relaxation of a slab in our DFT code, 3 runs (60 to 132 atoms): 40 to 183 s each on 16 vCPUs (AMD EPYC).", "r²SCAN+rVV10 single point of a slab in our DFT code, 3 runs (60 to 132 atoms): 34 to 506 s each on 16 vCPUs (AMD EPYC, Intel Xeon)."]}